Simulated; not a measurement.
{"formula": "Pd2Pt7GaSb2", "space_group": "Cmmm", "property": "Mössbauer parameters", "of": {"nucleus": "121Sb"}, "method": {"name": "r²SCAN", "program": "dft", "known_error": "In our tests its isomer shifts missed 16 measured ones by 0.5 mm/s on average, and its quadrupole couplings missed 83 measured ones of various elements, three of them Sb's, by 10% in the median."}, "notes": ["The parameters are for atoms at rest. Velocities are for the γ ray of 37.13 keV. The coupling is eQVzz, for the ground level's tabulated quadrupole moment Q of −543 mb (Stone, IAEA, INDC(NDS)-0833, 2021).", "The isomer shift is against InSb, from the density at the nucleus by a straight line that is fitted to the measured shifts of 16 sites. In our tests that line put InSb itself at +0.47 mm/s, and not at zero. How well it ranks similar crystals hasn't been tested.", "Spin–orbit coupling is left out, which can move the gradients at and beside Pt and Sb. In our tests it moved some heavy elements' by next to nothing, and Bi's in Bi₂Se₃ by over half."], "structure": {"cell": {"a": 5.496, "b": 5.612, "c": 12.812}, "sites": [["Pd", "4k", 0, 0, 0.3059], ["Pt", "2a", 0, 0, 0], ["Pt", "4j", 0, 0.2367, 0.5], ["Pt", "8m", 0.25, 0.25, 0.1493], ["Ga", "2b", 0.5, 0, 0], ["Sb", "4l", 0, 0.5, 0.3267]], "relaxed_in": "r²SCAN", "starting_structure": "a calculated one from the Alexandria database"}, "values": {"sites": {"Sb": {"isomer_shift_mm_per_s": -0.36, "quadrupole_coupling_mm_per_s": -2.5, "Vzz_1e21_V_per_m2": 5.7, "asymmetry": 0.27, "Vzz_axis": "along a (towards a neighbouring Pd)"}}}, "ground_state": {"method": "r²SCAN", "program": "dft", "energy_above_hull_meV_per_atom": 79, "magnetic_order": "none"}, "notes_on_the_results": {"notes": ["By Löwdin's projections, Sb's valence shell holds 1.69 s and 3.16 p electrons, of which the p orbital along the axis of Vzz holds 1.02 electrons, and the two across it 1.07 each on average. These counts move charge from anions to cations, so they compare only between sites with like neighbours, and to about 0.03 electron. In our tests an imbalance of under 0.2 electron followed the gradient poorly. In a few test crystals an s electron was worth about −19 mm/s of shift, and a p electron +1."]}, "run_times": {"this_property": ["r²SCAN single point with electric field gradients, 2 runs (12 atoms): 11 s (486 k-points) and 27 s (972 k-points) on 16 vCPUs.", "r²SCAN single point (12 atoms, 486 k-points): 40 s on 16 vCPUs (Intel Xeon).", "Together these used 21 vCPU-minutes."]}}